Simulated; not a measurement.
{"formula": "Y3Ru", "space_group": "Pnma", "property": "surface energy and work function", "of": {"face": "(0 1 0)", "termination": "Y, with YRu at 1.70 Å beneath it as cut"}, "method": {"name": "r²SCAN on a slab", "program": "dft", "known_error": "In our r²SCAN tests, work functions were 0.2 eV too low on average and up to 0.7 (37 faces of 16 crystals), and five elements' mean surface energies within 21% of measurement; compounds' are untested."}, "notes": ["The surface stress is rough: in our test on one face of a metal, it went from 0.8 to 1.9 N/m with the mesh and the thickness.", "The cut breaks 30.0 Y–Y (3.55 to 3.58 Å) and 8.6 Y–Ru (3.22 Å) bonds per nm², for the two new faces together.", "The slab is bare and stoichiometric. A learned potential (PET-OMat) chose its cut and starting positions, from which r²SCAN relaxed it. A reconstruction may have been missed, and no other thickness was tried."], "structure": {"cell": {"a": 7.318, "b": 9.211, "c": 6.375}, "sites": [["Y", "4c", 0.0459, 0.25, 0.1329], ["Y", "8d", 0.1748, 0.0657, 0.6707], ["Ru", "4c", 0.386, 0.25, 0.9667]], "relaxed_in": "r²SCAN", "starting_structure": "a calculated one from the Materials Project", "slab": {"atoms": 32, "thickness_A": 18.4, "surface_cell": {"a": 6.37, "b": 7.32, "gamma": 90.0}}}, "values": {"surface_energy_J_per_m2": 1.06, "work_function_eV": 2.72, "tensile_surface_stress_averaged_over_directions_N_per_m": 1.3, "outer_atoms_move_out_from_slab_middle_A": {"Y": -0.09}}, "ground_state": {"method": "r²SCAN", "program": "dft", "energy_above_hull_meV_per_atom": 0, "magnetic_order": "none"}, "run_times": {"this_property": ["The learned potential PET-OMat, first guess at the structure, which DFT may not use (16 atoms): 7 s on 4 vCPUs (AMD EPYC).", "The learned potential PET-OMat, screening and relaxations of candidate slabs, 3 runs (at most 112 atoms): from 71 s (1 face) to 4.9 min (14 faces) on 16 vCPUs (AMD EPYC), summing to 8.0 min.", "r²SCAN relaxation in a fixed cell, 4 runs (cell with vacuum): from 39 s (32 atoms, 20 k-points, 5 steps) to 6.5 min (64 atoms, 12 k-points, 11 steps) on 16 vCPUs (AMD EPYC), summing to 8.7 min.", "r²SCAN single point, 7 runs: from 26 s (16 atoms, 528 k-points) to 2.9 min (64 atoms, 30 k-points, cell with vacuum) on 16 vCPUs (AMD EPYC), summing to 7.2 min.", "Together these used 6.4 vCPU-hours.", "These runs were for 4 cuts of its faces together."]}}